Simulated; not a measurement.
{"material": "VSn₂ on 6H-SiC(0001)", "family": "contacts to silicon carbide", "design": {"semiconductor": "6H-SiC", "face": "(0001)", "contact": "VSn2"}, "name": "VSn₂ on 6H-SiC(0001)", "semiconductor": "6H-SiC", "semiconductor_face": "(0001)", "contact": "VSn2", "contact_structure": "relaxed from COD 1528218", "contact_space_group": "Fddd", "spin": "none, so any magnetic order is left out", "terminating_element": null, "segregated_element": null, "method": "Periodic cells of alternating semiconductor and contact, each with two interfaces and its own orientation of the contact, which takes the strain. The learned potential PET-MAD chose each cell's endings and arrangement. Our DFT code then relaxed all but the semiconductor's middle in r²SCAN (PAW, 480 eV). A barrier joins r²SCAN's Fermi level to the bulk's HSE06 band edges through the electrostatic potential in that middle, with spin–orbit coupling in the valence edge. It is the named face's, and the interface energy is the mean of that face's and the opposite one's. The interface energy is against the bulk semiconductor and the strained contact, whose strain energy is the learned potential's, at the chemical potentials given, which are in the middle of any range that is left free, and against the pure element for any added atoms. That with no reservoir has each cell at the potentials that favour it least, of those that the two crystals allow. A relaxation has settled once its forces are under 0.12 eV/Å and the next step promises under 0.03 eV, or once they are under 0.35 eV/Å and two steps have gained under 0.03 eV.", "check_against_measurements": {"summary": "This method failed its comparison with measurements on such contacts. Against 8 published barriers of cleanly laid or reacted contacts on bare 6H-SiC, it was 0.39 eV off (root mean square), and 0.18 eV too high on average. Seven more, on oxygen-covered 3C-SiC, were 0.71 eV too low. Over all 15, the difference between two contacts was 0.51 eV off, which is worse than the 0.41 eV of predicting none, and had the right sign in only 12 of 23 pairs that differ by 0.2 eV or more. Most compounds, and interface energies, are unchecked. The calculated gaps are 0.11 to 0.14 eV under the measured ones in Hara's thesis (Kyoto University). So these values are this method's, and aren't known to be a real contact's.", "properties": {}}, "notes": ["with one cell, the barrier is that of the arrangement found, and another search could give a different one", "on this polar face the barrier is rough, as the potential's slope in the semiconductor's middle is followed in a straight line to the face", "every interface is clean and at 0 K; the search lets the outer 3 to 4 Å of each crystal mix, which for a reactive metal can take up most or all of the contact, as that may be only 11 Å thick", "the search is short and can miss the lowest arrangement, and the barriers have no image lowering or band bending", "the k-mesh is shifted to leave out the zone's centre, so states at a band's very edge aren't sampled; a negative barrier means that the Fermi level lies in the band, and its size is rough", "VASP supplied the band edges' small steps from the k-mesh to the true extrema, and the spin–orbit shift", "the search could add or remove outer atoms, so the element that meets the contact needn't be the one that usually ends this face"], "electron_barrier_eV": 1.01, "hole_barrier_eV": 1.89, "hse06_band_gap_eV": 2.91, "interface_energy_J_per_m2": 1.44, "interface_energy_with_no_reservoir_J_per_m2": 1.67, "values_are": "means over the cells", "cells_without_a_result": 0, "barrier_standard_error_eV": 0.27, "barrier_standard_error_is": "from the 0.27 eV by which such a contact's cells usually scatter", "chemical_potentials_against_the_elements_eV": {"Si": -0.36, "C": -0.36, "V": -0.15, "Sn": -0.08}, "cells": [{"contact_face": "(001)", "contact_strains_percent": [-2.0, -3.2], "area_angstrom2": 24.6, "formula": "C24Si26Sn16V8", "electron_barrier_eV": 1.01, "hole_barrier_eV": 1.89, "interface_energy_J_per_m2": 1.44, "rough_electron_barrier_at_the_opposite_face_eV": 2.11, "k_mesh": [6, 6, 1], "largest_force_eV_per_angstrom": 0.122, "relaxation_settled": true, "thickest_mixed_layer_angstrom": 0.0, "contact_atoms": 24, "contact_atoms_over_3.6_angstrom_from_the_semiconductors": 18, "structure_from_the_learned_potential": {"lattice_angstrom": [[0.0, 5.329, 0.0], [-4.615, -2.664, 0.0], [-1.552, -2.663, 40.909]], "species": ["Sn", "Sn", "Sn", "V", "V", "Sn", "Si", "Si", "C", "C", "C", "Si", "Si", "Si", "C", "C", "C", "Si", "Si", "Si", "C", "C", "C", "Si", "Si", "Si", "C", "C", "C", "Si", "Si", "Si", "C", "C", "C", "Si", "Si", "Si", "C", "C", "C", "Si", "Si", "Si", "C", "C", "C", "Si", "Si", "Si", "C", "C", "C", "Si", "Si", "Si", "Sn", "Sn", "Sn", "V", "V", "Sn", "Sn", "Sn", "Sn", "V", "V", "Sn", "Sn", "Sn", "Sn", "V", "V", "Sn"], "cartesian_positions_angstrom": [[-2.302, 0.479, -13.86], [-3.843, -2.248, -13.861], [-0.764, 3.113, -12.441], [-3.076, -0.889, -11.51], [-0.771, 0.448, -11.483], [-3.067, 1.783, -10.235], [-0.129, 2.016, -9.691], [-1.392, 4.21, -9.693], [-3.074, 1.778, -7.901], [-0.006, 1.781, -7.832], [-1.538, 4.431, -7.833], [-3.074, 0.018, -7.261], [-4.598, 2.657, -7.261], [-1.559, 2.652, -7.224], [-3.076, 0.004, -5.352], [0.003, -0.001, -5.351], [-1.544, 2.661, -5.333], [0.002, 1.776, -4.726], [-1.539, 4.443, -4.726], [-3.08, 1.775, -4.72], [0.0, 1.776, -2.831], [-1.538, 4.441, -2.831], [-3.077, 1.776, -2.831], [-1.538, 0.888, -2.204], [-3.077, -1.776, -2.204], [0.0, 3.553, -2.204], [-1.538, 0.888, -0.317], [-3.077, -1.776, -0.317], [0.0, 3.553, -0.317], [-3.077, 0.0, 0.314], [0.0, 0.0, 0.314], [-1.538, 2.664, 0.314], [-3.077, 0.0, 2.206], [0.0, 0.0, 2.206], [-1.538, 2.664, 2.206], [-1.538, 0.888, 2.831], [-3.077, -1.776, 2.831], [0.0, 3.553, 2.831], [-1.539, 0.889, 4.725], [-3.077, -1.776, 4.725], [0.0, 3.554, 4.724], [-0.0, 1.777, 5.344], [-1.538, 4.441, 5.346], [-3.076, 1.777, 5.346], [-4.616, -0.886, 7.238], [-1.538, 4.442, 7.245], [-3.076, 1.778, 7.246], [-4.615, 2.674, 7.862], [-3.084, -0.003, 7.863], [-1.532, 2.663, 7.869], [-4.615, -2.649, 9.765], [-3.09, -0.007, 9.767], [-1.533, 2.662, 9.779], [-3.084, 1.771, 10.351], [-1.535, -0.877, 10.352], [-0.004, 1.78, 10.488], [-3.052, 1.839, 12.93], [-1.574, 4.398, 12.934], [-0.009, 1.779, 14.339], [-2.324, 0.454, 15.18], [-4.616, 1.778, 15.211], [-2.312, 3.117, 16.081], [-0.785, 0.453, 17.563], [-3.845, 0.446, 17.567], [-2.315, 3.114, 19.126], [-0.012, 1.779, 19.901], [-2.316, 0.449, 19.969], [-0.008, 4.444, 20.736], [-3.097, -0.883, 22.292], [-1.536, 1.782, 22.294], [-0.009, 4.443, 23.859], [-2.322, 3.117, 24.624], [-0.007, 1.779, 24.688], [-2.315, 0.451, 25.449]]}, "structure_relaxed_in_r2scan": {"lattice_angstrom": [[0.0, 5.329, 0.0], [-4.615, -2.664, 0.0], [-1.567, -2.654, 41.015]], "species": ["Sn", "Sn", "Sn", "V", "V", "Sn", "Si", "Si", "C", "C", "C", "Si", "Si", "Si", "C", "C", "C", "Si", "Si", "Si", "C", "C", "C", "Si", "Si", "Si", "C", "C", "C", "Si", "Si", "Si", "C", "C", "C", "Si", "Si", "Si", "C", "C", "C", "Si", "Si", "Si", "C", "C", "C", "Si", "Si", "Si", "C", "C", "C", "Si", "Si", "Si", "Sn", "Sn", "Sn", "V", "V", "Sn", "Sn", "Sn", "Sn", "V", "V", "Sn", "Sn", "Sn", "Sn", "V", "V", "Sn"], "cartesian_positions_angstrom": [[-2.286, 0.485, -13.886], [-3.856, -2.256, -13.886], [-0.763, 3.112, -12.434], [-3.072, -0.882, -11.536], [-0.758, 0.446, -11.497], [-3.068, 1.782, -10.198], [-0.145, 2.001, -9.693], [-1.388, 4.217, -9.693], [-3.076, 1.779, -7.886], [-0.002, 1.778, -7.838], [-1.54, 4.437, -7.838], [-3.074, 0.017, -7.256], [-4.601, 2.659, -7.255], [-1.555, 2.655, -7.223], [-3.078, 0.004, -5.347], [0.002, -0.003, -5.347], [-1.541, 2.663, -5.333], [0.001, 1.774, -4.726], [-1.541, 4.443, -4.726], [-3.079, 1.776, -4.721], [0.0, 1.776, -2.831], [-1.538, 4.441, -2.831], [-3.077, 1.776, -2.831], [-1.538, 0.888, -2.204], [-3.077, -1.776, -2.204], [0.0, 3.553, -2.204], [-1.538, 0.888, -0.317], [-3.077, -1.776, -0.317], [0.0, 3.553, -0.317], [-3.077, 0.0, 0.314], [0.0, 0.0, 0.314], [-1.538, 2.664, 0.314], [-3.077, 0.0, 2.206], [0.0, 0.0, 2.206], [-1.538, 2.664, 2.206], [-1.538, 0.888, 2.831], [-3.077, -1.776, 2.831], [0.0, 3.553, 2.831], [-1.536, 0.886, 4.724], [-3.074, -1.778, 4.724], [0.003, 3.551, 4.723], [0.002, 1.775, 5.343], [-1.535, 4.438, 5.345], [-3.073, 1.775, 5.345], [-4.615, -0.892, 7.235], [-1.535, 4.441, 7.241], [-3.07, 1.772, 7.241], [-4.608, 2.669, 7.864], [-3.082, -0.008, 7.864], [-1.529, 2.661, 7.87], [-4.613, -2.656, 9.767], [-3.087, -0.008, 9.766], [-1.532, 2.661, 9.784], [-3.083, 1.768, 10.353], [-1.537, -0.879, 10.353], [0.0, 1.773, 10.502], [-3.084, 1.83, 12.944], [-1.594, 4.42, 12.945], [-0.046, 1.802, 14.285], [-2.35, 0.46, 15.202], [-4.652, 1.804, 15.244], [-2.343, 3.128, 16.093], [-0.815, 0.478, 17.58], [-3.865, 0.446, 17.581], [-2.337, 3.124, 19.118], [-0.03, 1.791, 19.931], [-2.333, 0.462, 20.033], [-0.027, 4.456, 20.664], [-3.11, -0.879, 22.336], [-1.557, 1.794, 22.339], [-0.025, 4.454, 24.034], [-2.333, 3.122, 24.652], [-0.025, 1.789, 24.734], [-2.333, 0.458, 25.566]]}}], "notes_on_the_results": {"notes": ["the search could add or remove atoms at the chemical potentials given, as if from a reservoir, and the interface energy includes what that gained; had the two crystals been their only source, with pure elements left over, the same cells would give 1.67 J/m², or less if those elements reacted in turn"]}, "run_times": ["structure search with the learned potential PET-MAD (74 atoms): 341 s on 16 vCPUs (AMD EPYC).", "r²SCAN relaxation in our DFT code (74 atoms): 204 s on 16 vCPUs (Intel Xeon).", "r²SCAN single point in our DFT code (74 atoms): 218 s on 16 vCPUs (Intel Xeon)."]}